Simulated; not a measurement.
{"formula": "HgBeTe2", "space_group": "I-42d", "property": "refractive index and optical absorption", "method": {"name": "r²SCAN with spin–orbit coupling, by independent particles, with the shift that would give HSE06's gap without the coupling, and without excitons, local fields or phonons", "program": "dft", "known_error": "In our tests it missed 15 measured gaps of compounds of Tl, Pb or Bi by 0.4 eV on average, mostly too low, and eight refractive indices were 4% too high."}, "notes": ["Each transition is smeared by 0.1 eV, which limits how well an onset is placed.", "The onsets share the error of HSE06's gap. In our tests on 150 semiconductors to which it gave 1 to 4 eV, HSE06 missed the measured gap by 0.3 eV on average, and was up to about 1 eV too narrow in ionic ones.", "The remaining notes are on the crystal's structure and ground state.", "The gap in r²SCAN+rVV10 is typically 20 to 30% too narrow, by our tests.", "With spin–orbit coupling a gap in r²SCAN+rVV10 is usually too narrow, so it needn't be nearer the real one than the gap without."], "caution": "Some of these results are doubtful; see the notes after them.", "structure": {"cell": {"a": 6.126, "c": 11.809}, "sites": [["Hg", "4a", 0, 0, 0], ["Be", "4b", 0, 0, 0.5], ["Te", "8d", 0.302, 0.25, 0.125]], "relaxed_in": "r²SCAN+rVV10", "starting_structure": "a calculated one from the Alexandria database"}, "values": {"refractive_index_at_long_wavelengths": 3.0, "electronic_permittivity": 9.0, "refractive_index_at_589_nm": 3.57, "refractive_index_at_589_nm_by_polarisation": {"across c": 3.65, "along c": 3.39}, "birefringence_at_long_wavelengths": 0.166, "birefringence_at_589_nm": 0.259, "abbe_number": null, "onset_of_direct_absorption_at_1_per_μm_eV": 1.82, "onset_above_band_gap_eV": 0.2, "onset_of_direct_absorption_at_10_per_μm_eV": 2.5, "direct_absorption_at_589_nm_per_μm": 3.1, "efficiency_of_an_ideal_solar_cell_0.5_μm_thick_by_direct_absorption_percent": 25.4}, "ground_state": {"method": "r²SCAN+rVV10", "program": "dft", "energy_above_hull_meV_per_atom": 13, "magnetic_order": "none"}, "notes_on_the_results": {"notes": ["Every transition is moved up by 0.41 eV, which without the coupling would make the least direct gap 1.91 eV, as in HSE06. The coupling narrows r²SCAN's least direct gap by 0.30 eV, to 1.20 eV, which the shift makes 1.61 eV. The band gap is taken as 1.61 eV too, since the change in r²SCAN's would leave the one in HSE06 at 1.63 eV, above that direct gap.", "The absorption at 589 nm is rough: near that height above the edge, a sum on this k-mesh without the coupling is up to 30% off the converged absorption. The absorption that is given below without the coupling is the converged one.", "Up to 9 eV, the mean ε₂, smoothed, has peaks of 11 at 3.2 eV, 11 at 4.1 eV and 12 at 5.7 eV.", "Light of 589 nm lies above the direct gap, so the index there is the real part of a complex one, which we haven't tested and which can change fast with the wavelength. The mean index rises by 0.7207 from 656 to 486 nm, for an Abbe number of 3.6, which doesn't count, since the crystal absorbs at or near those wavelengths.", "Sunlight (AM1.5G) offers 25.1 mA/cm² above the band gap of 1.61 eV, of which a film 500 nm thick on a mirror, with no reflection at its front, absorbs 21.1. With only the radiative loss of a perfect absorber with that gap, a film's efficiency would be 25.4%.", "Without the coupling, by the same functional and shift, absorption would reach 1 per μm at 2.03 eV, which is 0.12 eV above its band gap of 1.91 eV; at 589 nm the absorption would be 2.3 per μm and the index 3.58; a film's efficiency would be 21.9%."]}, "run_times": {"this_property": ["r²SCAN single point, 2 runs (8 atoms): 12 s (75 k-points) and 16 s (200 k-points) on 4 vCPUs.", "r²SCAN single point with band energies, 2 runs (8 atoms, 75 k-points): 12 s (bands at 19 k-points) and 24 s (bands at 50 k-points) on 4 vCPUs.", "HSE06 single point with band energies (8 atoms, 75 k-points, bands at 3 k-points): 87 s on 16 vCPUs (AMD EPYC).", "r²SCAN+SOC single point with band energies (8 atoms, 75 k-points, with a search for the band edges): 47 s on 16 vCPUs (AMD EPYC).", "r²SCAN+SOC single point with independent-particle optics (8 atoms, 75 k-points, 2,025-point k-mesh for the optics, 80 empty bands): 4.8 min on 16 vCPUs (AMD EPYC).", "r²SCAN single point with independent-particle optics (8 atoms, 75 k-points, 2,025-point k-mesh for the optics, 40 empty bands): 38 s on 16 vCPUs (AMD EPYC).", "r²SCAN single point with independent-particle optics (8 atoms, 75 k-points, 40 empty bands): 2.8 min on 4 vCPUs (AMD EPYC).", "Together these used 2.3 vCPU-hours."]}}